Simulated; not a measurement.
{"formula": "CdZn3Al8S16", "space_group": "R3m", "property": "electric field gradients and quadrupole couplings", "method": {"name": "r²SCAN", "program": "dft", "known_error": "In our tests on 74 crystals, 83 quadrupole couplings of various elements lay typically 10% from the measured ones, and within 25% four times in five, though small ones can be far off."}, "notes": ["The gradients are for atoms at rest. Vzz is the tensor's principal value of largest size. A coupling is the size of eQVzz/h, for the isotope's tabulated quadrupole moment Q (Stone, IAEA, INDC(NDS)-0833, 2021). A site's number counts its element's sites in the structure's order.", "The remaining notes are on the crystal's structure and ground state.", "The gap in r²SCAN is typically 20 to 30% too narrow, by our tests."], "caution": "Some of these results are doubtful; see the notes after them.", "values": {"sites": {"Cd": {"Vzz_1e21_V_per_m2": 0.123, "asymmetry": 0.0}, "Zn1": {"Vzz_1e21_V_per_m2": 0.27, "asymmetry": 0.0, "isotope": "67Zn", "quadrupole_coupling_size_MHz": 0.783, "highest_NQR_line_MHz": 0.235}, "Zn2": {"Vzz_1e21_V_per_m2": -0.59, "asymmetry": 0.0, "isotope": "67Zn", "quadrupole_coupling_size_MHz": 1.74, "highest_NQR_line_MHz": 0.522}, "Zn3": {"Vzz_1e21_V_per_m2": -0.121, "asymmetry": 0.0, "isotope": "67Zn", "quadrupole_coupling_size_MHz": 0.357, "highest_NQR_line_MHz": 0.107}, "Al1": {"Vzz_1e21_V_per_m2": -0.36, "asymmetry": 0.0, "Vzz_axis": "along c", "isotope": "27Al", "quadrupole_coupling_size_MHz": 1.27, "highest_NQR_line_MHz": 0.381}, "Al2": {"Vzz_1e21_V_per_m2": -0.141, "asymmetry": 0.0, "Vzz_axis": "along c", "isotope": "27Al", "quadrupole_coupling_size_MHz": 0.498, "highest_NQR_line_MHz": 0.149}, "Al3": {"Vzz_1e21_V_per_m2": 0.4, "asymmetry": 0.85, "Vzz_axis": "at 83° to its shortest bond (to S)", "isotope": "27Al", "quadrupole_coupling_size_MHz": 1.43, "highest_NQR_line_MHz": 0.387}, "Al4": {"Vzz_1e21_V_per_m2": -0.45, "asymmetry": 0.27, "Vzz_axis": "at 15° to its shortest bond (to S)", "isotope": "27Al", "quadrupole_coupling_size_MHz": 1.6, "highest_NQR_line_MHz": 0.472}, "S1": {"Vzz_1e21_V_per_m2": 2.56, "asymmetry": 0.0, "isotope": "33S", "quadrupole_coupling_size_MHz": 4.3, "highest_NQR_line_MHz": 2.15}, "S2": {"Vzz_1e21_V_per_m2": 2.38, "asymmetry": 0.0, "isotope": "33S", "quadrupole_coupling_size_MHz": 4.0, "highest_NQR_line_MHz": 2.0}, "S3": {"Vzz_1e21_V_per_m2": 3.2, "asymmetry": 0.0, "isotope": "33S", "quadrupole_coupling_size_MHz": 5.37, "highest_NQR_line_MHz": 2.69}, "S4": {"Vzz_1e21_V_per_m2": 1.5, "asymmetry": 0.0, "isotope": "33S", "quadrupole_coupling_size_MHz": 2.51, "highest_NQR_line_MHz": 1.25}, "S5": {"Vzz_1e21_V_per_m2": 2.78, "asymmetry": 0.13, "isotope": "33S", "quadrupole_coupling_size_MHz": 4.67, "highest_NQR_line_MHz": 2.34}, "S6": {"Vzz_1e21_V_per_m2": 3.01, "asymmetry": 0.1, "isotope": "33S", "quadrupole_coupling_size_MHz": 5.05, "highest_NQR_line_MHz": 2.53}, "S7": {"Vzz_1e21_V_per_m2": 2.62, "asymmetry": 0.35, "isotope": "33S", "quadrupole_coupling_size_MHz": 4.39, "highest_NQR_line_MHz": 2.24}, "S8": {"Vzz_1e21_V_per_m2": 1.51, "asymmetry": 0.33, "isotope": "33S", "quadrupole_coupling_size_MHz": 2.54, "highest_NQR_line_MHz": 1.29}}}, "structure": {"cell": {"a": 7.134, "c": 34.959}, "sites": [["Cd", "3a", 0, 0, -0.0008], ["Zn", "3a", 0, 0, 0.1246], ["Zn", "3a", 0, 0, 0.4998], ["Zn", "3a", 0, 0, 0.6251], ["Al", "3a", 0, 0, 0.3125], ["Al", "3a", 0, 0, 0.8125], ["Al", "9b", 0.1662, 0.8338, 0.3966], ["Al", "9b", 0.1673, 0.8327, 0.8948], ["S", "3a", 0, 0, 0.1917], ["S", "3a", 0, 0, 0.4338], ["S", "3a", 0, 0, 0.6925], ["S", "3a", 0, 0, 0.929], ["S", "9b", 0.1538, 0.8462, 0.269], ["S", "9b", 0.154, 0.846, 0.7693], ["S", "9b", 0.1787, 0.8213, 0.5217], ["S", "9b", 0.1854, 0.8146, 0.0237]], "relaxed_in": "r²SCAN", "starting_structure": "a calculated one from the Materials Project"}, "ground_state": {"method": "r²SCAN", "program": "dft", "energy_above_hull_meV_per_atom": 10, "magnetic_order": "none"}, "notes_on_the_results": {"notes": ["By Löwdin's projections, Al1's p orbital along the axis of Vzz holds 0.56 electrons, and the two across it 0.57 each on average; Al3's p orbital along the axis of Vzz holds 0.56 electrons, and the two across it 0.57 each on average; Al4's p orbital along the axis of Vzz holds 0.56 electrons, and the two across it 0.56 each on average. These counts move charge from anions to cations, so they compare only between sites with like neighbours, and to about 0.03 electron. In our tests an imbalance of under 0.2 electron followed the gradient poorly.", "Where the asymmetry is near 1, Vzz's sign and axis say little."]}, "run_times": {"this_property": ["r²SCAN single point with electric field gradients (28 atoms, 108 k-points): 14 s on 16 vCPUs (Intel Xeon).", "r²SCAN single point (28 atoms, 108 k-points): 26 s on 16 vCPUs (Intel Xeon).", "Together these used 11 vCPU-minutes."]}}